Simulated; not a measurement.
{"film": "amorphous Ga₂O₃", "defect": "an oxygen vacancy", "method": "Plane-wave PAW DFT in VASP 6.6.1, with the potentials In_d, Ga_d_GW, Zn, O and H, at 450 eV, in a periodic amorphous cell of about 72 metal atoms, made self-consistent at the one k-point (¼, ¼, ¼). Each run begins with a rough one in PBEsol, which in a charged cell gives a BRMIX warning, as it starts from neutral atoms. Every run is a single point at a structure that r²SCAN relaxed in our DFT code, in a cell that a learned potential had quenched. A defect's structure is a minimum from a search about one site. It needn't be the lowest there, nor its charge the stable one. The cell has one defect for about 100 O, and a uniform background cancels any charge. Its O are matched to the perfect film's by the least movement, which also names any vacant site, and a distance from the defect is from the nearest of that site and its H. The O K edge is the absorption of X-rays by one O's 1s electron, in the dipole approximation, as the mean of three polarisations. The cell is made self-consistent, without spin, with a whole 1s electron or half of one taken from that O and from the cell, in the meta-GGA r²SCAN or LAK. With that density held, the empty levels are found at four special k-points. A line's energy is its level, plus the cost in total energy of the whole hole in the same functional, plus one constant for each method, which puts crystalline ZnO's highest peak at 537.6 eV, the median of seven published spectra, which span 1.1 eV. Lines are Gaussians, 1 eV wide at half height, and there are no vibrations or excitations of a second electron. Everything is for 528 to 548 eV. The edge is where the cross-section first reaches 0.25 Mb, the mean energy is weighted by it, and a peak is a maximum that stands out by 3% of the highest. An initial-state shift is the depth of r²SCAN's 1s level with no hole, less the mean in the perfect cell. For that, the levels of the half of the atoms that lie furthest from the defect are aligned with the perfect cell's. The O is the hydroxyl's, or at a vacancy the one within 4 Å whose level the vacancy changes most, up or down. It's compared with the O at the same site of the perfect film. A film's spectrum would be the mean over all its O. The initial-state shifts aren't corrected for the charged defect's periodic images or background. In, Ga and Zn count as bonded to O within 2.65, 2.35 and 2.5 Å, and to H within 2.45, 2.2 and 2.25, and H to O within 1.3.", "film's_making": "The film is modelled by 8 cubic, periodic and stoichiometric cells of 180 atoms, with no surface and no hydrogen of their own. A learned potential cooled each from a melt, at 10 K/ps from 1,900 to 700 K, at no pressure. r²SCAN relaxed the cells to zero pressure, though a cube keeps a shear stress of about 1 GPa, and aged them: it put a vacancy (neutral, and +2) or a proton at each O, or a hydride beside each metal atom, relaxed, undid that and relaxed again, and kept any form that was over 0.04 eV lower with no O–O or metal–metal bond. A wider search can still find lower ones. A sputtered or ALD film isn't made so, and its structure may differ.", "known_errors": "At three sites in r²SCAN with a whole hole, a 3×3×3 mesh in place of the four k-points changed the cross-section by 1% on average, and moved the edge and peaks by at most 0.1 eV, though a faint peak can come or go. No larger cell was tried, and no second code has repeated a spectrum.", "lab_check": "Six measured peaks of crystalline β-Ga₂O₃, In₂O₃ and Mg(OH)₂ were compared with our nearest ones. On the scale that we had fixed beforehand, from the highest peaks of ZnO and MgO, r²SCAN's with a whole hole were 1.0 eV off on average, or 30% of the peaks' spacing, which misses our bar of 15%. That matched different peaks of MgO, so after seeing the spectra we set the scale here on ZnO alone. On it the miss is 0.5 eV (15%) with a whole hole in either functional, which is no fresh test. Half a hole does as well on the oxides, but gives no separate first peak in the hydroxide. The heights weren't checked, and we found no measured spectrum of a film like these or of a defect.", "series": "O K edges: oxygen vacancies in amorphous Ga₂O₃", "cell": {"name": "cell 2, site 114", "atoms_with_no_defect": "Ga72 O108", "side_Å": 12.88, "film's_density_g/cm³": 5.26}, "charge": "+2", "metals_about_the_vacant_site_in_the_perfect_film": "Ga4", "atoms_within_4_Å_of_the_defect_or_described_below,_by_their_numbers_in_this_cell,_xyz_in_Å": "the vacant site: 0.00 0.00 0.00; O 141: -0.49 -1.78 -0.51; Ga 34: 1.33 -1.58 -0.59; Ga 69: -2.03 -0.76 -0.14; O 112: 0.94 -0.17 -2.02; Ga 15: 0.65 1.61 -1.47; O 120: 0.83 2.13 0.34; Ga 30: 1.66 0.90 1.41; O 122: 2.45 -0.44 0.33; O 125: -2.40 0.65 1.03; O 135: 0.79 -0.20 2.60; O 76: -0.91 2.37 -1.74; O 136: -2.84 -0.05 -1.62; O 110: 1.29 -2.85 0.99; Ga 31: -0.69 -3.15 0.85; O 116: -2.44 -2.18 0.93; Ga 50: -1.80 1.45 2.69; Ga 56: 0.08 -1.03 -3.44; Ga 63: -2.43 1.71 -2.38; Ga 43: 1.33 -1.97 3.00; O 108: -1.61 3.07 1.61; O 165: 2.46 -2.47 -1.78", "O": "atom 120", "is": "the most changed O within 4 Å", "neighbours_(and_how_many_O_each_metal_has)": "Ga at 1.82 Å (4 O), Ga at 1.89 Å (4 O), Ga at 2.11 Å (5 O)", "from_the_defect_Å": 2.31, "in_the_perfect_film": "Ga at 1.87 Å (5 O), Ga at 1.96 Å (5 O), Ga at 1.97 Å (5 O)", "moved_from_there_Å": 0.27, "initial-state_shift_in_r²SCAN_eV": 0.58, "of_which_the_change_from_the_perfect_film_eV": 0.73, "absorption_in_the_perfect_film": {"cross-section_in_Mb_at_every_0.5_eV_from_528_eV": {"r²SCAN, whole hole": "0.00 0.00 0.00 0.00 0.00 0.00 0.00 0.03 0.09 0.26 0.55 1.03 1.39 1.22 0.92 0.68 0.55 0.50 0.53 0.65 0.76 0.71 0.63 0.67 0.75 0.79 0.72 0.61 0.56 0.53 0.49 0.45 0.41 0.41 0.46 0.49 0.46 0.37 0.31 0.31 0.33", "r²SCAN, half a hole": "0.00 0.00 0.00 0.00 0.00 0.00 0.01 0.05 0.12 0.22 0.40 0.74 1.05 1.23 1.22 0.97 0.68 0.55 0.64 0.81 0.84 0.73 0.68 0.76 0.90 0.97 0.89 0.78 0.73 0.69 0.66 0.60 0.52 0.54 0.60 0.61 0.53 0.42 0.37 0.39 0.39", "LAK, whole hole": "0.00 0.00 0.00 0.00 0.00 0.00 0.01 0.03 0.10 0.28 0.57 1.05 1.37 1.16 0.85 0.63 0.53 0.50 0.53 0.63 0.72 0.67 0.61 0.65 0.71 0.74 0.69 0.60 0.55 0.51 0.47 0.45 0.42 0.42 0.46 0.48 0.44 0.35 0.30 0.30 0.33"}, "peaks_in_eV_(and_Mb)": {"r²SCAN, whole hole": "534.0 (1.40), 538.1 (0.76), 540.4 (0.79), 545.5 (0.49)", "r²SCAN, half a hole": "534.7 (1.26), 537.8 (0.86), 540.5 (0.97), 545.3 (0.62)", "LAK, whole hole": "534.0 (1.37), 538.1 (0.73), 540.4 (0.74), 545.4 (0.48)"}, "edge_eV": {"r²SCAN, whole hole": 532.48, "r²SCAN, half a hole": 532.61, "LAK, whole hole": 532.43}, "mean_energy_eV": {"r²SCAN, whole hole": 538.98, "r²SCAN, half a hole": 539.41, "LAK, whole hole": 538.97}}, "absorption_with_the_defect": {"cross-section_in_Mb_at_every_0.5_eV_from_528_eV": {"r²SCAN, whole hole": "0.00 0.00 0.00 0.00 0.00 0.00 0.00 0.04 0.13 0.22 0.52 0.91 1.22 1.32 1.09 0.87 0.76 0.71 0.66 0.70 0.83 0.88 0.80 0.66 0.54 0.51 0.53 0.52 0.42 0.36 0.35 0.33 0.32 0.34 0.37 0.36 0.34 0.33 0.30 0.27 0.26", "r²SCAN, half a hole": "0.00 0.00 0.00 0.00 0.00 0.00 0.01 0.04 0.10 0.24 0.41 0.61 0.93 1.14 1.19 1.11 1.00 0.85 0.77 0.89 1.03 1.08 1.01 0.84 0.73 0.74 0.75 0.67 0.54 0.47 0.46 0.44 0.42 0.44 0.44 0.42 0.42 0.38 0.32 0.29 0.29", "LAK, whole hole": "0.00 0.00 0.00 0.00 0.00 0.00 0.01 0.07 0.15 0.24 0.56 0.92 1.22 1.29 1.04 0.84 0.74 0.67 0.63 0.69 0.79 0.83 0.78 0.65 0.54 0.49 0.51 0.49 0.40 0.34 0.33 0.31 0.31 0.34 0.36 0.36 0.34 0.33 0.29 0.26 0.26"}, "peaks_in_eV_(and_Mb)": {"r²SCAN, whole hole": "534.3 (1.33), 538.4 (0.88), 545.1 (0.37)", "r²SCAN, half a hole": "534.9 (1.19), 538.4 (1.09)", "LAK, whole hole": "534.3 (1.31), 538.5 (0.83), 545.2 (0.37)"}, "edge_eV": {"r²SCAN, whole hole": 532.57, "r²SCAN, half a hole": 532.54, "LAK, whole hole": 532.53}, "mean_energy_eV": {"r²SCAN, whole hole": 538.48, "r²SCAN, half a hole": 538.92, "LAK, whole hole": 538.42}}, "change_from_the_perfect_film_eV": {"edge": {"r²SCAN, whole hole": 0.09, "r²SCAN, half a hole": -0.08, "LAK, whole hole": 0.1}, "mean energy": {"r²SCAN, whole hole": -0.51, "r²SCAN, half a hole": -0.5, "LAK, whole hole": -0.54}}, "run_times": ["r²SCAN ground state, with core levels and field gradients, in VASP, 2 runs (179 to 180 atoms): 594 to 806 s each on 16 vCPUs (AMD EPYC).", "r²SCAN single point with a core hole, and its absorption at that density, in VASP, 2 runs (179 to 180 atoms): 1,300 to 1,792 s each on 16 vCPUs (AMD EPYC).", "r²SCAN single point with half a core hole, and its absorption at that density, in VASP, 2 runs (179 to 180 atoms): 1,898 to 2,190 s each on 16 vCPUs (AMD EPYC, Intel Xeon).", "LAK single point with a core hole, and its absorption at that density, in VASP, 2 runs (179 to 180 atoms): 1,389 to 1,887 s each on 16 vCPUs (Intel Xeon).", "LAK ground state, with core levels and field gradients, in VASP, 2 runs (179 to 180 atoms): 1,126 to 1,343 s each on 16 vCPUs (AMD EPYC, Intel Xeon)."]}